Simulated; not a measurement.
{"formula": "LiGa2SbO6", "space_group": "C2/c", "property": "Bader charges", "method": {"name": "r²SCAN, with Bader's analysis of the density", "program": "our DFT code", "known_error": "In our tests on over 100 crystals, our DFT code's and VASP's mean charges of an element differed by 0.01 e in the median, and by about 0.3 e at most, in perchlorates, where our DFT code's match a calculation with all the electrons."}, "notes": ["A Bader charge is not an oxidation state: in a salt it's usually smaller, and in an alloy it also counts how the atoms share the space.", "Our own script averages the atoms' charges, and gives any maximum of the density on a bond between two like atoms of a non-metal or metalloid to those atoms.", "The values leave out spin–orbit coupling.", "The remaining notes are on the crystal's structure and ground state.", "The gap in r²SCAN is typically 20 to 30% too narrow, by our tests."], "structure": {"cell": {"a": 9.571, "b": 8.987, "c": 5.2, "beta": 98.3}, "sites": [["Li", "4e", 0, 0.0854, 0.25], ["Ga", "8f", 0.1911, 0.4028, 0.2968], ["Sb", "4e", 0, 0.7405, 0.25], ["O", "8f", 0.109, 0.2549, 0.094], ["O", "8f", 0.1175, 0.1022, 0.627], ["O", "8f", 0.129, 0.4192, 0.6246]], "relaxed_in": "r²SCAN", "starting_structure": "a calculated one from the Alexandria database"}, "values": {"mean_charges_e": {"Li": 0.91, "Ga": 1.96, "Sb": 3.11, "O": -1.32}, "mean_basin_volumes_Å3": {"Li": 3.0, "Ga": 8.6, "Sb": 8.8, "O": 13.6}}, "ground_state": {"method": "r²SCAN", "program": "our DFT code", "energy_above_hull_meV_per_atom": 40, "magnetic_order": "none"}, "run_times": {"this_property": ["Our DFT code, r²SCAN single point with Bader charges (20 atoms, 196 k-points): 8 s on 16 vCPUs (AMD EPYC)."]}}